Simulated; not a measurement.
{"formula": "Ca2AuAl", "space_group": "P2_1/m", "property": "Mössbauer parameters", "of": {"nucleus": "197Au"}, "method": {"name": "r²SCAN", "program": "dft", "known_error": "Those of linear gold(I) were 11 to 38% too small, and those of square-planar gold(III) up to 1.9 mm/s off, most of all where the measured one is near zero."}, "notes": ["Spin–orbit coupling is left out, which can move the gradients at and beside Au. In our tests it moved some heavy elements' by next to nothing, and Bi's in Bi₂Se₃ by over half.", "The line was fitted to shifts from −1.47 to +2.45 mm/s, so one outside that range may be further off."], "structure": {"cell": {"a": 5.933, "b": 4.336, "c": 8.737, "beta": 106.13}, "sites": [["Ca", "2e", 0.2066, 0.25, 0.4225], ["Ca", "2e", 0.727, 0.25, 0.9319], ["Au", "2e", 0.1631, 0.25, 0.7818], ["Al", "2e", 0.6523, 0.25, 0.2806]], "relaxed_in": "r²SCAN", "starting_structure": "a calculated one from the Alexandria database"}, "values": {"sites": {"Au": {"isomer_shift_mm_per_s": null, "quadrupole_splitting_mm_per_s": -2.05, "Vzz_1e21_V_per_m2": -18.0, "asymmetry": 0.69, "Vzz_axis": "along b"}}}, "ground_state": {"method": "r²SCAN", "program": "dft", "energy_above_hull_meV_per_atom": 61, "magnetic_order": "none"}, "notes_on_the_results": {"notes": ["The parameters are for atoms at rest. Velocities are for the γ ray of 77.3 keV. The splitting has the sign of eQVzz, for the ground level's tabulated quadrupole moment Q of +547 mb (Stone, IAEA, INDC(NDS)-0833, 2021).", "At Au the isomer shift comes out as +6.17 mm/s.", "By Löwdin's projections in the DFT code, Au's d orbitals hold 9.65 electrons, and dxy + dx²−y² − (dxz + dyz)/2 − dz² is +0.05, with z along the axis of Vzz. These counts move charge from anions to cations, so they compare only between sites with like neighbours, and to about 0.03 electron. A positive imbalance makes Vzz more positive, but uneven p orbitals, which aren't counted, often outweigh it.", "The isomer shift is against a source in Pt, from the density at the nucleus by a straight line that is fitted to the measured shifts of 12 sites. It misses those by nearly a fifth of their range, so the shift isn't given as a value."]}, "run_times": {"this_property": ["r²SCAN single point with electric field gradients (8 atoms, 1,820 k-points): 5.7 min on 4 vCPUs (Intel Xeon).", "r²SCAN single point with electric field gradients on a coarser k-mesh as a check (8 atoms, 864 k-points): 51 s on 4 vCPUs (Intel Xeon).", "r²SCAN single point (8 atoms, 420 k-points): 13 s on 16 vCPUs (Intel Xeon).", "Together these used 30 vCPU-minutes."]}}